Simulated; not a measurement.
{"formula": "CuZn2AlSe4", "space_group": "I-42m", "property": "point defect", "of": {"defect": "Cu vacancy"}, "method": {"name": "HSE06 supercell at one k-point, with the atoms held where r²SCAN left them after a search in PBEsol, and corrected for its size", "program": "VASP 6.6.1, with our DFT code for the band gap and the permittivities, and pydefect 0.10.1 for the correction", "known_error": "This sort of defect wasn't checked systematically, but donors' levels deeper than 0.1 eV were 0.3 eV from measured ones on average, and anion vacancies' 0.5 eV."}, "notes": ["Charges from +1 to −1 were calculated, in a supercell of 48 atoms whose images lie 10.5 Å apart. There, at one mean-value k-point, away from Γ, VASP relaxed six defect structures with PBEsol, and then, with r²SCAN, the best at each charge that the defect held. A relaxation stops, often at its first step in the second functional, once it is predicted to gain under 4 meV more in the first or 8 meV in the second, and that gain is counted. One that runs out of steps may have up to 50 meV left. The size correction (after Kumagai and Oba) uses a static permittivity of 9.3.", "A shallow level's depth isn't the hybrid's own, since the model takes its mass and permittivity from the study in r²SCAN.", "The remaining notes are on the crystal's structure and ground state.", "r²SCAN puts Cu's and Ag's filled d levels too high, so such a compound's gap is typically 0.6 to 1.1 eV too narrow, and can close."], "caution": "Some of these results are doubtful; see the notes after them.", "values": {"host_band_gap_eV": 2.24, "stable_charges": [0, -1], "transition_levels": [{"charges": "0/-1", "above_valence_band_eV": 0.11, "below_conduction_band_eV": 2.13, "kind": "shallow acceptor"}]}, "structure": {"cell": {"a": 5.633, "c": 11.182}, "sites": [["Cu", "2a", 0, 0, 0], ["Zn", "4d", 0, 0.5, 0.25], ["Al", "2b", 0, 0, 0.5], ["Se", "8i", 0.2485, 0.2485, 0.3781]], "relaxed_in": "r²SCAN", "starting_structure": "a calculated one, made by putting other elements into a structure from the Materials Project or the Crystallography Open Database and relaxing it with the learned potential PET-OMat"}, "ground_state": {"method": "r²SCAN", "program": "our DFT code", "energy_above_hull_meV_per_atom": 0, "magnetic_order": "none"}, "notes_on_the_results": {"notes": ["VASP then ran HSE06 on two of the defect's structures and on the perfect cell, with the atoms held. Those are the states that were stable in r²SCAN or might become so, and the hybrid hasn't tested any other charge. The valence-band top is the perfect cell's highest level, moved by r²SCAN's step from its k-point to the true top, and the gap of 2.2 eV is HSE06's by our DFT code.", "As the Fermi level rises through the gap, the defect's charge goes from 0 to −1. (0/−1) is shallow: no deeper state of its hole was found, and a hydrogen-like model with a calculated band mass of 0.67 free-electron masses binds it by roughly 0.11 eV. No positive state was found to be stable in the gap.", "Counting from the valence-band top, the study from r²SCAN's energies, in the same gap, has (0/−1) shallow, about 0.11 eV from the valence-band top by a hydrogen-like model.", "At a charge of −1, its 4 nearest Se (at first 2.42 Å away) move about 0.1 Å inwards.", "In HSE06 some of the charge is in a band at a charge of 0, so that state is left out.", "These further numbers aren't settled. A state at a charge of 0 isn't counted, since some of the charge is in a band. If it is counted, then by HSE06's own states, at 0 and −1, (0/−1) lies 0.10 eV above the valence-band top. The energy of so spread a hole depends on the cell. At its one k-point, the perfect crystal's highest filled level lies 0.17 eV below the valence-band top, and the hole gains up to 0.12 eV by exchange with itself."]}, "run_times": {"this_property": ["Our DFT code, r²SCAN single point (8 atoms, 75 k-points): 11 s on 4 vCPUs (AMD EPYC).", "Our DFT code, HSE06 single point (8 atoms, 75 k-points): 30 s on 16 vCPUs (AMD EPYC).", "Our DFT code, r²SCAN single point with band energies (8 atoms, 5×5×5 k-mesh, bands at 4 k-points): 12 s on 4 vCPUs (AMD EPYC).", "Our DFT code, r²SCAN DFPT Γ-point phonons, permittivity and Born charges with their ground state (8 atoms, 147 k-points, further k-points of its own for the field's response): 46 s on 16 vCPUs (AMD EPYC).", "pydefect, finite-size charge corrections, 6 runs: 2 s each on 4 vCPUs (AMD EPYC), summing to 12 s.", "Its runs, timed or not, include those on the perfect crystal, and the semilocal search for the defect's structures."]}}